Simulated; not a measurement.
{"pair": "Os–Bi", "atomic_numbers": [76, 83], "series": ["Short-range repulsion between Os and another atom", "Short-range repulsion between Bi and another atom"], "about": "The energy of two neutral atoms as they're pushed together, over that of the separate atoms in the same method. It sets how an ion scatters and slows in plasma etching, sputtering and implantation. Each value is that of the lowest electronic state found with the nuclei at rest. A real collision can be too fast to stay in that state, and can eject electrons, and in a solid the neighbours change the last few eV.", "method": "All-electron calculations in PySCF, spin-unrestricted, with scalar relativity (spin-free X2C), Gaussian nuclei, density fitting and no spin–orbit coupling. The basis is Dyall's uncontracted all-electron triple-zeta one, to which we added even-tempered diffuse functions, and d and f functions in its gaps. It has no counterpoise correction. Of the functionals, r²SCAN is the main one, and only ωB97M-V has a term for dispersion.", "search": "At each distance r²SCAN searched the spins and the numbers of filled σ, π, δ and φ orbitals, in the like double-zeta basis, with real orbitals and the symmetry C2v. It moved one electron at a time, tried the neighbouring distances' configurations and orbitals, and tried opposite spins on the two atoms. The other methods ranked up to twelve of its configurations within 2 eV of its lowest, in that basis. Its own lowest few and each of theirs were then run in the triple-zeta basis, where each method gives its lowest. They all start from r²SCAN's orbitals, so they can miss a state that it puts higher or lacks, as where Hartree–Fock would part the two spins further, or slide into another of the same symmetry. No solution's stability was tested, so one may be a saddle point, and too high. For each free atom, up to eight within 2 eV were run in every method. A d-block atom was also run from every high-spin filling of its s and d orbitals, and of their hybrids. Under about 100 eV, Hartree–Fock then made a like search of its own for the pair, and gives the lower of its two results. MP2 and CCSD(T) weren't run on that search's states.", "correlated_methods": "CCSD(T) is unrestricted MP2 in the triple-zeta basis, plus the difference between CCSD(T) and MP2 in the double-zeta one, without its highest empty orbitals. For the pair it's the lowest over the configurations that are lowest in r²SCAN, ωB97M-V or MP2. A run with an amplitude over 0.6 has broken down, and isn't counted, for the pair or for an atom. CCSD(T) also needs the same Hartree–Fock determinant in both bases. So under 100 eV it isn't given where a jump in the difference between their MP2 correlation energies suggests otherwise, as at about 0.2% of points. MP2 and CCSD(T) correlate the outer 23 of the 159 electrons, and are given only at distances where a gap still lies between those and the rest. In MP2 tests of four heavy pairs that freeze shallow shells, that raised the repulsion by up to 4% at 20 to 110 eV, and by up to 16% at a few eV.", "formulas": "ZBL, Kr–C and Molière aren't calculations of this pair. They're the general screened Coulomb formulas that simulators of sputtering and implantation use, with the last two on Firsov's screening length, as in SDTrimSP's manual (Mutzke et al., report IPP 2019-02).", "numerical_checks": "A sample of 89 pairs was searched again, about twice as widely. Atoms with open d shells are the hardest to search, and there is one such atom in 39 of those pairs, and two in 14. Of the sample's 1845 distances, the second search was over 0.05 eV lower at 5 (at worst by 0.08 eV, for Mg–La at 2.2 Å, or 4% of its energy of 2.11 eV), and the first at 4 (at worst by 0.12 eV, for Br–Zr at 2 Å, or 7.1% of its energy of -1.67 eV). At 24 test geometries of 12 pairs, a much finer grid, exact integrals on the same density, and dropping fewer nearly dependent functions each moved r²SCAN's repulsion by at most 0.004 eV, and at most 0.7%.", "lab_check": "This sort of pair hasn't been checked against measurements, which we have only for pairs of noble gases. Pairs of noble gases missed our check against 26 curves of 14 pairs, which were fitted to the scattering of fast beams between 1954 and 1974, and mostly come from one review (Leonas, Sov. Phys. Usp. 15, 266 (1973)). At the middles of those curves, from 0.4 to 78 eV, r²SCAN's closest approach is off by a mean 5.4% (the mark was 5%, the signed mean is +3.7% and the worst 13%), CCSD(T)'s by 5.4% and the ZBL formula's by 9.7%. In its changes between pairs, of a mean 0.61 Å, r²SCAN is off by 21% (the mark was a third), with the right sign in 219 of the 222 over 0.1 Å.", "doubts": ["All the methods lack spin–orbit coupling, which is strong in Bi and Os. In rough tests of six pairs with W, Pt, Pb or Bi (smeared r²SCAN without spin, in the double-zeta basis), it raised the repulsion by 8 to 48% at 2 to 5 eV, and moved it by up to 5% near 35 eV, and by at most 0.6% over 200 eV. So the last few eV are probably too low, and the free atom's spin needn't be the real one's.", "Some of these results are doubtful; see the notes after them."], "free_atoms_in_r²SCAN": {"Os": {"spin": 4, "highest_filled_level_eV": -5.02}, "Bi": {"spin": 3, "highest_filled_level_eV": -5.56}}, "energies_eV": [{"distance_Å": 0.45, "r²SCAN": 8212.6, "LDA": 8190.6, "PBE0": 8206.5, "ωB97M-V": 8211.3, "Hartree–Fock": 8223.7, "MP2": 8216.1, "CCSD(T)": 8217.4, "ZBL": 9508.3, "Kr–C": 7702.9, "Molière": 9929.5}, {"distance_Å": 0.5, "r²SCAN": 5704.8, "LDA": 5687.1, "PBE0": 5699.3, "ωB97M-V": 5702.8, "Hartree–Fock": 5709.3, "ZBL": 6798.6, "Kr–C": 5413.1, "Molière": 7167.7}, {"distance_Å": 0.6, "r²SCAN": 2981.6, "LDA": 2968.6, "PBE0": 2978.3, "ωB97M-V": 2980.8, "Hartree–Fock": 2986.7, "ZBL": 3664.9, "Kr–C": 2820.5, "Molière": 3852.1}, {"distance_Å": 0.7, "r²SCAN": 1676.7, "LDA": 1666.4, "PBE0": 1674.4, "ωB97M-V": 1676.4, "Hartree–Fock": 1682.5, "ZBL": 2083.5, "Kr–C": 1548.7, "Molière": 2131.9}, {"distance_Å": 0.8, "r²SCAN": 984.9, "LDA": 976.6, "PBE0": 983.4, "ωB97M-V": 985.0, "Hartree–Fock": 991.3, "ZBL": 1233.2, "Kr–C": 881.8, "Molière": 1204.9}, {"distance_Å": 0.9, "r²SCAN": 599.7, "LDA": 592.9, "PBE0": 598.7, "ωB97M-V": 599.9, "Hartree–Fock": 606.1, "ZBL": 754.1, "Kr–C": 515.0, "Molière": 691.8}, {"distance_Å": 1.0, "r²SCAN": 376.9, "LDA": 370.9, "PBE0": 376.1, "ωB97M-V": 377.1, "Hartree–Fock": 383.3, "MP2": 379.2, "CCSD(T)": 380.0, "ZBL": 474.2, "Kr–C": 306.4, "Molière": 402.2}, {"distance_Å": 1.1, "r²SCAN": 242.1, "LDA": 236.9, "PBE0": 241.6, "ωB97M-V": 242.4, "Hartree–Fock": 248.3, "MP2": 244.0, "CCSD(T)": 244.9, "ZBL": 305.7, "Kr–C": 184.8, "Molière": 236.2}, {"distance_Å": 1.2, "r²SCAN": 157.4, "LDA": 152.7, "PBE0": 157.1, "ωB97M-V": 157.8, "Hartree–Fock": 163.8, "MP2": 158.5, "CCSD(T)": 159.8, "ZBL": 201.5, "Kr–C": 112.6, "Molière": 139.9}, {"distance_Å": 1.3, "r²SCAN": 102.9, "LDA": 98.76, "PBE0": 102.7, "ωB97M-V": 103.4, "Hartree–Fock": 109.6, "MP2": 103.4, "CCSD(T)": 104.8, "ZBL": 135.5, "Kr–C": 69.22, "Molière": 83.4}, {"distance_Å": 1.4, "r²SCAN": 67.06, "LDA": 63.33, "PBE0": 67.04, "ωB97M-V": 67.8, "Hartree–Fock": 73.81, "MP2": 67.06, "CCSD(T)": 68.45, "ZBL": 92.76, "Kr–C": 42.82, "Molière": 50.02}, {"distance_Å": 1.5, "r²SCAN": 43.22, "LDA": 39.88, "PBE0": 43.28, "ωB97M-V": 43.99, "Hartree–Fock": 49.73, "MP2": 42.83, "CCSD(T)": 44.26, "ZBL": 64.54, "Kr–C": 26.64, "Molière": 30.16}, {"distance_Å": 1.6, "r²SCAN": 27.63, "LDA": 24.57, "PBE0": 27.74, "ωB97M-V": 28.39, "Hartree–Fock": 33.63, "MP2": 27.02, "CCSD(T)": 28.35, "ZBL": 45.54, "Kr–C": 16.65, "Molière": 18.26}, {"distance_Å": 1.8, "r²SCAN": 9.148, "LDA": 6.639, "PBE0": 9.271, "ωB97M-V": 9.804, "Hartree–Fock": 14.36, "MP2": 9.41, "CCSD(T)": 9.681, "ZBL": 23.5, "Kr–C": 6.583, "Molière": 6.775}, {"distance_Å": 2.0, "r²SCAN": 1.277, "LDA": -0.942, "PBE0": 1.471, "ωB97M-V": 1.992, "Hartree–Fock": 5.861, "MP2": 1.264, "CCSD(T)": 1.723, "ZBL": 12.58, "Kr–C": 2.636, "Molière": 2.544}, {"distance_Å": 2.2, "r²SCAN": -1.624, "LDA": -3.624, "PBE0": -1.37, "ωB97M-V": -0.853, "Hartree–Fock": 2.177, "MP2": -1.674, "CCSD(T)": -1.209, "ZBL": 6.919, "Kr–C": 1.066, "Molière": 0.965}, {"distance_Å": 2.4, "r²SCAN": -2.379, "LDA": -4.101, "PBE0": -2.108, "ωB97M-V": -1.656, "Hartree–Fock": 0.709, "MP2": -1.569, "CCSD(T)": -1.931, "ZBL": 3.881, "Kr–C": 0.435, "Molière": 0.369}], "closest_approach": {"about": "The turning point of a head-on collision with that energy in the centre-of-mass frame, by interpolating each method's energies.", "values": [{"energy_eV": 1, "distance_Å": {"r²SCAN": 2.013, "LDA": 1.926, "PBE0": 2.022, "ωB97M-V": 2.049, "Hartree–Fock": 2.341, "MP2": 2.011, "CCSD(T)": 2.033, "ZBL": 2.888, "Kr–C": 2.214, "Molière": 2.193}, "formulas'_errors_in_%_of_r²SCAN's_distance": {"ZBL": 43.5, "Kr–C": 10.0, "Molière": 8.9}, "of_the_methods_but_Hartree–Fock": {"spread_in_%_of_r²SCAN's_distance": 6.1, "against_ZBL": "all stop the atoms closer together"}}, {"energy_eV": 3, "distance_Å": {"r²SCAN": 1.936, "LDA": 1.873, "PBE0": 1.942, "ωB97M-V": 1.959, "Hartree–Fock": 2.138, "MP2": 1.938, "CCSD(T)": 1.951, "ZBL": 2.491, "Kr–C": 1.972, "Molière": 1.966}, "formulas'_errors_in_%_of_r²SCAN's_distance": {"ZBL": 28.7, "Kr–C": 1.8, "Molière": 1.6}, "of_the_methods_but_Hartree–Fock": {"spread_in_%_of_r²SCAN's_distance": 4.4, "against_ZBL": "all stop the atoms closer together"}}, {"energy_eV": 10, "distance_Å": {"r²SCAN": 1.786, "LDA": 1.747, "PBE0": 1.788, "ωB97M-V": 1.797, "Hartree–Fock": 1.883, "MP2": 1.79, "CCSD(T)": 1.795, "ZBL": 2.076, "Kr–C": 1.71, "Molière": 1.721}, "formulas'_errors_in_%_of_r²SCAN's_distance": {"ZBL": 16.2, "Kr–C": -4.3, "Molière": -3.6}, "of_the_methods_but_Hartree–Fock": {"spread_in_%_of_r²SCAN's_distance": 2.8, "against_ZBL": "all stop the atoms closer together"}}, {"energy_eV": 30, "distance_Å": {"r²SCAN": 1.582, "LDA": 1.56, "PBE0": 1.583, "ωB97M-V": 1.588, "Hartree–Fock": 1.628, "MP2": 1.578, "CCSD(T)": 1.588, "ZBL": 1.725, "Kr–C": 1.475, "Molière": 1.501}, "formulas'_errors_in_%_of_r²SCAN's_distance": {"ZBL": 9.0, "Kr–C": -6.8, "Molière": -5.1}, "of_the_methods_but_Hartree–Fock": {"spread_in_%_of_r²SCAN's_distance": 1.8, "against_ZBL": "all stop the atoms closer together"}}, {"energy_eV": 100, "distance_Å": {"r²SCAN": 1.307, "LDA": 1.297, "PBE0": 1.306, "ωB97M-V": 1.308, "Hartree–Fock": 1.323, "MP2": 1.308, "CCSD(T)": 1.311, "ZBL": 1.38, "Kr–C": 1.224, "Molière": 1.265}, "formulas'_errors_in_%_of_r²SCAN's_distance": {"ZBL": 5.6, "Kr–C": -6.3, "Molière": -3.2}, "of_the_methods_but_Hartree–Fock": {"spread_in_%_of_r²SCAN's_distance": 1.1, "against_ZBL": "all stop the atoms closer together"}}, {"energy_eV": 300, "distance_Å": {"r²SCAN": 1.051, "LDA": 1.047, "PBE0": 1.051, "ωB97M-V": 1.051, "Hartree–Fock": 1.056, "MP2": 1.053, "CCSD(T)": 1.054, "ZBL": 1.104, "Kr–C": 1.004, "Molière": 1.055}, "formulas'_errors_in_%_of_r²SCAN's_distance": {"ZBL": 5.1, "Kr–C": -4.5, "Molière": 0.4}, "of_the_methods_but_Hartree–Fock": {"spread_in_%_of_r²SCAN's_distance": 0.7, "against_ZBL": "all stop the atoms closer together"}}, {"energy_eV": 1000, "distance_Å": {"r²SCAN": 0.797, "LDA": 0.795, "PBE0": 0.797, "ωB97M-V": 0.797, "Hartree–Fock": 0.798, "ZBL": 0.842, "Kr–C": 0.777, "Molière": 0.833}, "formulas'_errors_in_%_of_r²SCAN's_distance": {"ZBL": 5.6, "Kr–C": -2.5, "Molière": 4.6}, "of_the_methods_but_Hartree–Fock": {"spread_in_%_of_r²SCAN's_distance": 0.2, "against_ZBL": "all stop the atoms closer together"}}, {"energy_eV": 3000, "distance_Å": {"r²SCAN": 0.599, "LDA": 0.598, "PBE0": 0.599, "ωB97M-V": 0.599, "Hartree–Fock": 0.599, "ZBL": 0.635, "Kr–C": 0.59, "Molière": 0.642}, "formulas'_errors_in_%_of_r²SCAN's_distance": {"ZBL": 5.9, "Kr–C": -1.5, "Molière": 7.1}, "of_the_methods_but_Hartree–Fock": {"spread_in_%_of_r²SCAN's_distance": 0.1, "against_ZBL": "all stop the atoms closer together"}}]}, "momentum_transfer_cross_section": {"about": "The classical scattering integral of 1 − cos θ over the impact area, at that energy in the centre-of-mass frame, by our own quadrature. A calculated curve counts only where it's positive, so the pair's attraction is left out. The nuclear stopping is the energy that the moving atom loses to one at rest, integrated over the impact area, and so is that area times half its loss in a head-on collision. It's for the elements' mean masses, and leaves out electronic stopping.", "values": [{"energy_eV": 100, "area_Å²": {"r²SCAN": 6.1, "LDA": 6.0, "PBE0": 6.1, "ωB97M-V": 6.12, "MP2": 6.1, "CCSD(T)": 6.14, "ZBL": 6.81, "Kr–C": 5.25, "Molière": 5.54}, "formulas'_errors_in_%_of_r²SCAN's_area": {"ZBL": 11.6, "Kr–C": -14.0, "Molière": -9.2}, "nuclear_stopping": {"Os on Bi": {"energy_in_the_laboratory_eV": 191, "eV_Å²": {"r²SCAN": 582.0, "ZBL": 649.0}}, "Bi on Os": {"energy_in_the_laboratory_eV": 210, "eV_Å²": {"r²SCAN": 639.0, "ZBL": 713.0}}}}, {"energy_eV": 300, "area_Å²": {"r²SCAN": 4.05, "LDA": 4.01, "PBE0": 4.05, "ωB97M-V": 4.05, "MP2": 4.06, "CCSD(T)": 4.07, "ZBL": 4.43, "Kr–C": 3.61, "Molière": 3.93}, "formulas'_errors_in_%_of_r²SCAN's_area": {"ZBL": 9.3, "Kr–C": -10.9, "Molière": -2.9}, "nuclear_stopping": {"Os on Bi": {"energy_in_the_laboratory_eV": 573, "eV_Å²": {"r²SCAN": 1160.0, "ZBL": 1270.0}}, "Bi on Os": {"energy_in_the_laboratory_eV": 630, "eV_Å²": {"r²SCAN": 1270.0, "ZBL": 1390.0}}}}, {"energy_eV": 1000, "area_Å²": {"r²SCAN": 2.38, "LDA": 2.37, "PBE0": 2.38, "ωB97M-V": 2.38, "ZBL": 2.63, "Kr–C": 2.23, "Molière": 2.53}, "formulas'_errors_in_%_of_r²SCAN's_area": {"ZBL": 10.5, "Kr–C": -6.3, "Molière": 6.2}, "nuclear_stopping": {"Os on Bi": {"energy_in_the_laboratory_eV": 1910, "eV_Å²": {"r²SCAN": 2270.0, "ZBL": 2510.0}}, "Bi on Os": {"energy_in_the_laboratory_eV": 2099, "eV_Å²": {"r²SCAN": 2490.0, "ZBL": 2750.0}}}}, {"energy_eV": 3000, "area_Å²": {"r²SCAN": 1.38, "LDA": 1.37, "PBE0": 1.38, "ωB97M-V": 1.38, "ZBL": 1.54, "Kr–C": 1.33, "Molière": 1.56}, "formulas'_errors_in_%_of_r²SCAN's_area": {"ZBL": 11.8, "Kr–C": -3.6, "Molière": 13.0}, "nuclear_stopping": {"Os on Bi": {"energy_in_the_laboratory_eV": 5731, "eV_Å²": {"r²SCAN": 3940.0, "ZBL": 4400.0}}, "Bi on Os": {"energy_in_the_laboratory_eV": 6296, "eV_Å²": {"r²SCAN": 4320.0, "ZBL": 4840.0}}}}]}, "electronic_states": {"about": "In r²SCAN. The screening is the energy as a share of the bare nuclei's repulsion. The spin is the excess of electrons with one spin over those with the other, or 2S. Where S² is well over S(S + 1), the determinant mixes several spin states, and its spin needn't be the true ground state's. Other methods' spins are given where their lowest configuration's differs. A dipole is positive if the second atom's end is. The next configuration's energy is over the lowest's, and is given only where one that was run lies within 1 eV. It has to differ in its numbers of σ, π, δ or φ electrons, or of doubly filled orbitals.", "values": [{"distance_Å": 0.45, "screening": 0.0407, "electrons": "53 σ, 64 π, 32 δ, 10 φ", "spin": 1, "S²": 1.75, "highest_filled_level_eV": -3.84, "dipole_D": -0.32, "spin_in_other_methods": {"LDA": 3, "PBE0": 3, "ωB97M-V": 3, "Hartree–Fock": 3, "MP2": 3, "CCSD(T)": 3}, "next_configuration_eV": 0.82, "starts_tried": 20}, {"distance_Å": 0.5, "screening": 0.0314, "electrons": "54 σ, 64 π, 32 δ, 9 φ", "spin": 1, "S²": 0.75, "highest_filled_level_eV": -4.05, "dipole_D": 1.81, "next_configuration_eV": 0.04, "starts_tried": 16}, {"distance_Å": 0.6, "screening": 0.0197, "electrons": "54 σ, 64 π, 32 δ, 9 φ", "spin": 1, "S²": 0.75, "highest_filled_level_eV": -1.22, "dipole_D": 2.5, "next_configuration_eV": 0.79, "starts_tried": 11}, {"distance_Å": 0.7, "screening": 0.0129, "electrons": "54 σ, 65 π, 32 δ, 8 φ", "spin": 1, "S²": 0.76, "highest_filled_level_eV": -2.17, "dipole_D": 3.54, "starts_tried": 10}, {"distance_Å": 0.8, "screening": 0.00867, "electrons": "54 σ, 65 π, 32 δ, 8 φ", "spin": 1, "S²": 0.76, "highest_filled_level_eV": -2.7, "dipole_D": 3.34, "starts_tried": 11}, {"distance_Å": 0.9, "screening": 0.00594, "electrons": "54 σ, 65 π, 32 δ, 8 φ", "spin": 1, "S²": 0.76, "highest_filled_level_eV": -3.51, "dipole_D": 2.98, "starts_tried": 10}, {"distance_Å": 1.0, "screening": 0.00415, "electrons": "54 σ, 65 π, 32 δ, 8 φ", "spin": 1, "S²": 0.76, "highest_filled_level_eV": -4.28, "dipole_D": 2.27, "spin_in_other_methods": {"Hartree–Fock": 3}, "next_configuration_eV": 0.62, "starts_tried": 9}, {"distance_Å": 1.1, "screening": 0.00293, "electrons": "54 σ, 65 π, 32 δ, 8 φ", "spin": 1, "S²": 0.76, "highest_filled_level_eV": -4.5, "dipole_D": 1.58, "spin_in_other_methods": {"Hartree–Fock": 3}, "next_configuration_eV": 0.47, "starts_tried": 12}, {"distance_Å": 1.2, "screening": 0.00208, "electrons": "54 σ, 65 π, 32 δ, 8 φ", "spin": 1, "S²": 0.76, "highest_filled_level_eV": -4.23, "dipole_D": 1.3, "spin_in_other_methods": {"Hartree–Fock": 3}, "next_configuration_eV": 0.81, "starts_tried": 31}, {"distance_Å": 1.3, "screening": 0.00147, "electrons": "54 σ, 65 π, 32 δ, 8 φ", "spin": 1, "S²": 0.76, "highest_filled_level_eV": -3.89, "dipole_D": 1.36, "spin_in_other_methods": {"Hartree–Fock": 3}, "next_configuration_eV": 0.69, "starts_tried": 35}, {"distance_Å": 1.4, "screening": 0.00103, "electrons": "55 σ, 64 π, 32 δ, 8 φ", "spin": 1, "S²": 0.76, "highest_filled_level_eV": -4.09, "dipole_D": 1.27, "next_configuration_eV": 0.52, "starts_tried": 33}, {"distance_Å": 1.5, "screening": 0.000714, "electrons": "55 σ, 64 π, 32 δ, 8 φ", "spin": 1, "S²": 0.76, "highest_filled_level_eV": -4.9, "dipole_D": 1.25, "starts_tried": 29}, {"distance_Å": 1.6, "screening": 0.000487, "electrons": "55 σ, 64 π, 32 δ, 8 φ", "spin": 1, "S²": 0.76, "highest_filled_level_eV": -4.44, "dipole_D": 1.33, "next_configuration_eV": 0.25, "starts_tried": 35}, {"distance_Å": 1.8, "screening": 0.000181, "electrons": "56 σ, 64 π, 31 δ, 8 φ", "spin": 1, "S²": 0.77, "highest_filled_level_eV": -5.09, "dipole_D": 0.04, "starts_tried": 26}, {"distance_Å": 2.0, "screening": 2.81e-05, "electrons": "56 σ, 64 π, 31 δ, 8 φ", "spin": 1, "S²": 0.81, "highest_filled_level_eV": -4.7, "dipole_D": 0.24, "next_configuration_eV": 0.75, "starts_tried": 27}, {"distance_Å": 2.2, "screening": -3.93e-05, "electrons": "56 σ, 64 π, 31 δ, 8 φ", "spin": 1, "S²": 1.01, "highest_filled_level_eV": -4.49, "dipole_D": 0.42, "spin_in_other_methods": {"Hartree–Fock": 5}, "next_configuration_eV": 0.37, "starts_tried": 33}, {"distance_Å": 2.4, "screening": -6.28e-05, "electrons": "56 σ, 64 π, 31 δ, 8 φ", "spin": 1, "S²": 1.52, "highest_filled_level_eV": -4.37, "dipole_D": 0.49, "next_configuration_eV": 0.14, "starts_tried": 36}]}, "convergence_with_the_basis": [{"distance_Å": 0.6, "r²SCAN_eV": {"double_zeta": 3024.5, "triple_zeta": 2981.6, "quadruple_zeta": 2972.8}, "triple_over_quadruple_in_%": 0.3}, {"distance_Å": 1.1, "r²SCAN_eV": {"double_zeta": 247.8, "triple_zeta": 242.1, "quadruple_zeta": 240.2}, "triple_over_quadruple_in_%": 0.8}, {"distance_Å": 1.6, "r²SCAN_eV": {"double_zeta": 28.44, "triple_zeta": 27.63, "quadruple_zeta": 27.41}, "triple_over_quadruple_in_%": 0.8}, {"distance_Å": 2.0, "r²SCAN_eV": {"double_zeta": 1.368, "triple_zeta": 1.277, "quadruple_zeta": 1.221}, "triple_over_quadruple_in_%": 4.6}], "against_VASP": {"about": "How close VASP's PAW files can come. These are other runs than those above: r²SCAN without spin and with Fermi smearing of 0.3 eV, for the pair and its atoms, so that both codes treat spin and occupations alike. The values are free energies. VASP had its PBE-made files, a cubic box of 11 Å and the stated cutoff. Its error is against PySCF with all electrons, and includes those of its frozen cores, its overlapping spheres, its cutoff and its box, and that of PySCF's basis. The box's reached 3.5% in tests with Cs, at 3 eV. VASP's error is given as a percentage only where the all-electron repulsion is over 3 eV. A null is a run that didn't converge or finish, as VASP's may not where its spheres overlap far.", "values": [{"distance_Å": 1.2, "all_electrons_eV": 154.5, "VASP_eV": {"Os and Bi at 400 eV": 41.07, "Os_pv and Bi_d at 400 eV": 109.9, "Os_sv_GW and Bi_sv_GW at 900 eV": 170.8}, "error_in_%": {"Os and Bi at 400 eV": -73.4, "Os_pv and Bi_d at 400 eV": -28.9, "Os_sv_GW and Bi_sv_GW at 900 eV": 10.5}}, {"distance_Å": 1.3, "all_electrons_eV": 100.0, "VASP_eV": {"Os and Bi at 400 eV": 31.92, "Os_pv and Bi_d at 400 eV": 75.97, "Os_sv_GW and Bi_sv_GW at 900 eV": 108.4}, "error_in_%": {"Os and Bi at 400 eV": -68.1, "Os_pv and Bi_d at 400 eV": -24.0, "Os_sv_GW and Bi_sv_GW at 900 eV": 8.3}}, {"distance_Å": 1.4, "all_electrons_eV": 64.49, "VASP_eV": {"Os and Bi at 400 eV": 24.44, "Os_pv and Bi_d at 400 eV": 52.07, "Os_sv_GW and Bi_sv_GW at 900 eV": 68.37}, "error_in_%": {"Os and Bi at 400 eV": -62.1, "Os_pv and Bi_d at 400 eV": -19.3, "Os_sv_GW and Bi_sv_GW at 900 eV": 6.0}}, {"distance_Å": 1.5, "all_electrons_eV": 40.8, "VASP_eV": {"Os and Bi at 400 eV": 17.96, "Os_pv and Bi_d at 400 eV": 34.86, "Os_sv_GW and Bi_sv_GW at 900 eV": 42.62}, "error_in_%": {"Os and Bi at 400 eV": -56.0, "Os_pv and Bi_d at 400 eV": -14.6, "Os_sv_GW and Bi_sv_GW at 900 eV": 4.5}}, {"distance_Å": 1.6, "all_electrons_eV": 24.86, "VASP_eV": {"Os and Bi at 400 eV": 12.18, "Os_pv and Bi_d at 400 eV": 22.28, "Os_sv_GW and Bi_sv_GW at 900 eV": 25.79}, "error_in_%": {"Os and Bi at 400 eV": -51.0, "Os_pv and Bi_d at 400 eV": -10.4, "Os_sv_GW and Bi_sv_GW at 900 eV": 3.7}}, {"distance_Å": 1.8, "all_electrons_eV": 6.683, "VASP_eV": {"Os and Bi at 400 eV": 3.106, "Os_pv and Bi_d at 400 eV": 6.4, "Os_sv_GW and Bi_sv_GW at 900 eV": 6.953}, "error_in_%": {"Os and Bi at 400 eV": -53.5, "Os_pv and Bi_d at 400 eV": -4.2, "Os_sv_GW and Bi_sv_GW at 900 eV": 4.0}}, {"distance_Å": 2.0, "all_electrons_eV": -1.151, "VASP_eV": {"Os and Bi at 400 eV": -2.055, "Os_pv and Bi_d at 400 eV": -1.113, "Os_sv_GW and Bi_sv_GW at 900 eV": -1.099}}, {"distance_Å": 2.2, "all_electrons_eV": -4.026, "VASP_eV": {"Os and Bi at 400 eV": -4.216, "Os_pv and Bi_d at 400 eV": -3.986, "Os_sv_GW and Bi_sv_GW at 900 eV": -4.022}}, {"distance_Å": 2.4, "all_electrons_eV": -4.658, "VASP_eV": {"Os and Bi at 400 eV": -4.685, "Os_pv and Bi_d at 400 eV": -4.633, "Os_sv_GW and Bi_sv_GW at 900 eV": -4.658}}]}, "notes_on_the_results": {"doubts": ["At 1.6 Å a coupled-cluster amplitude is over 0.25, so one determinant describes the pair poorly, and MP2 and CCSD(T) are less sure there."]}, "run_times": ["a free atom's levels in PySCF, in r²SCAN and then Hartree–Fock, to choose its frozen core, 2 runs (1 atoms): 11 to 20 s each on 16 vCPUs (AMD EPYC, Intel Xeon).", "all-electron runs of a free atom in PySCF: a search of its configurations in r²SCAN, and then LDA, PBE0, ωB97M-V, Hartree–Fock, MP2 and CCSD(T), 2 runs (1 atoms): 89 to 340 s each on 16 vCPUs (AMD EPYC, Intel Xeon).", "all-electron runs of the pair at each distance in PySCF: a search of its configurations in r²SCAN, and then LDA, PBE0, ωB97M-V, Hartree–Fock, MP2 and CCSD(T) (2 atoms): 17,972 s on 32 vCPUs (Intel Xeon).", "a search of the pair's configurations, in all-electron Hartree–Fock in PySCF (2 atoms): 15,204 s on 32 vCPUs (AMD EPYC).", "all-electron runs of a free atom in PySCF, from each high-spin filling of its s and d orbitals: r²SCAN, LDA, PBE0, ωB97M-V, Hartree–Fock, MP2 and CCSD(T) (1 atoms): 631 s on 16 vCPUs (AMD EPYC).", "all-electron r²SCAN single points without spin in PySCF, of the pair and its atoms (2 atoms): 730 s on 16 vCPUs (AMD EPYC)."]}